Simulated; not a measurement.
{"property": "how strain changes a point defect's energies", "host": "B2 RuAl", "formula": "RuAl", "defect": "Be on a site of Ru", "symbol": "Be_Ru", "method": "Plane-wave PAW DFT, in a supercell of 128 sites with 6×6×6 k-points, Methfessel–Paxton smearing of 0.2 eV and the defect's own symmetry, at 0 K and without vibrations, dispersion or spin–orbit coupling. It started on that site and was rattled and relaxed, and no other site was searched. PBEsol relaxed the atoms to 0.005 eV/Å without strain, and to 0.01 at each strain of the series. r²SCAN and RPBE each moved the atoms again, without strain. Each method has its own lattice and elastic constants, and its cutoff's middle is 390 eV in PBEsol, 450 eV in r²SCAN and 390 eV in RPBE. Each relaxed cell was searched for lower electronic states of that symmetry. A strained one starts from the unstrained structure and magnetic order, so another form may come lower under strain. Dipoles come from the stress less the perfect supercell's, averaged over the defect's own symmetry.", "known_error": "On about 4×4×4 k-points the main method (PBEsol, or RPBE in Fe, Co and Ni) missed 63 measured volumes of solutes and vacancies in elemental metals by just over 25% of their mean size on average, with every clear sign right, which narrowly fails a mark that was set beforehand. It was worst in iron and for both vacancies that were checked, whose contractions came out about twice the measured ones. No compound was checked. The series' departures from straight lines depend on the k-mesh, and are unsure.", "definitions": "Strain and stress are positive in tension. The conventional cell's a lies along x and its b in the plane of x and y, and tensors are listed as xx, yy, zz, yz, xz and xy. The elastic dipole is minus the formation energy's slope in the strain, with the atoms' chemical potentials fixed. The relaxation volume is that energy's slope in the pressure, where 1 Å³ is 6.24 meV/GPa. It's the crystal's change of volume at a fixed number of sites. An atom's listed neighbours are only its nearest, and may leave out bonds that are over about a tenth longer. Under biaxial strain the crystal is a film on the named plane with a free face, and under uniaxial stress a bar along the named direction with free sides, both by linear elasticity.", "notes": [], "host_crystal": {"space_group": "Pm-3m", "a_b_c_Å": {"PBEsol": [2.976, 2.976, 2.976], "r²SCAN": [2.983, 2.983, 2.983], "RPBE": [3.021, 3.021, 3.021]}, "volume_per_atom_Å3": {"PBEsol": 13.18, "r²SCAN": 13.27, "RPBE": 13.79}, "bulk_modulus_GPa": {"PBEsol": 219, "r²SCAN": 221, "RPBE": 194}, "elastic_constants_in_PBEsol_GPa": {"C11": 337, "C12": 160, "C44": 136}}, "structure_in_PBEsol": {"point_group_within_0.04_Å": "m-3m", "in_words": "One Be has 8 Al at 2.63 Å and 6 Ru at 2.91 Å, and lies on a site of Ru, which in the perfect crystal has 8 neighbours at a mean 2.58 Å.", "nearest_atoms_Å": ["Be 0.00 0.00 0.00", "Al 1.52 1.52 1.52", "Al -1.52 1.52 1.52", "Al 1.52 1.52 -1.52", "Al -1.52 1.52 -1.52", "Al -1.52 -1.52 1.52", "Al 1.52 -1.52 1.52", "Al -1.52 -1.52 -1.52", "Al 1.52 -1.52 -1.52", "Ru 0.00 0.00 2.91", "Ru 2.91 0.00 0.00", "Ru -2.91 0.00 0.00", "Ru 0.00 0.00 -2.91", "Ru 0.00 2.91 0.00", "Ru 0.00 -2.91 0.00"]}, "Bader_charges_and_volumes_in_PBEsol": "Be +0.45 e and 8.2 Å³; the perfect host's Al +1.95 e and 5.3 Å³; the perfect host's Ru -1.95 e and 21.1 Å³", "elastic_dipole_eV": {"PBEsol": [-2.0, -2.0, -2.0, 0.0, 0.0, 0.0], "r²SCAN": [-2.0, -2.0, -2.0, 0.0, 0.0, 0.0], "RPBE": [-2.0, -2.0, -2.0, 0.0, 0.0, 0.0]}, "relaxation_volume_Å3": {"PBEsol": -1.4, "r²SCAN": -1.4, "RPBE": -1.7}, "slopes_of_the_formation_energy": {"meV_per_%_of_biaxial_strain": {"(0 0 1)": {"PBEsol": 21, "r²SCAN": 21, "RPBE": 21}}, "meV_per_%_of_strain_under_uniaxial_stress": {"[1 0 0]": {"PBEsol": 7, "r²SCAN": 7, "RPBE": 7}}}, "agreement_of_the_methods": "Each of the defect's volumes and slopes has 3 methods. Of the 2 that aren't close to zero, they agree on every sign, and their range is a median 8% of the largest size.", "series_in_PBEsol": {"hydrostatic_pressure": {"volume_change_%": [-1.5, 0.0, 1.5], "pressure_GPa": [3.41, 0.0, -3.17], "defect": {"change_in_formation_energy_meV": [-34, 0, 26], "mean_distance_from_Be_to_its_8_nearest_Al_Å": [2.614, 2.631, 2.648]}}, "biaxial_strain_on_(0 0 1)": {"strain_%": [-2.0, -1.0, 0.0, 1.0, 2.0], "stress_GPa": [-7.35, -3.56, 0.0, 3.35, 6.53], "volume_change_per_unit_strain": 1.05, "defect": {"change_in_formation_energy_meV": [-88, -32, 0, 10, 2], "mean_distance_from_Be_to_its_8_nearest_Al_Å": [2.605, 2.618, 2.631, 2.644, 2.657]}}, "uniaxial_stress_along_[1 0 0]": {"strain_%": [-1.0, 0.0, 1.0], "stress_GPa": [-2.4, 0.0, 2.28], "volume_change_per_unit_strain": 0.36, "defect": {"change_in_formation_energy_meV": [-12, 0, 3], "mean_distance_from_Be_to_its_8_nearest_Al_Å": [2.627, 2.631, 2.635]}}}, "run_times": ["PBEsol relaxation, in the DFT code (128 atoms): 47 s on 32 vCPUs (AMD EPYC 9755).", "PBEsol relaxation and search for lower states of the perfect supercell, in the DFT code (128 atoms): 69 s on 32 vCPUs (AMD EPYC).", "PBEsol relaxation and search for lower states, in the DFT code (128 atoms): 256 s on 32 vCPUs (AMD EPYC).", "PBEsol relaxations and searches for lower states under strain of the perfect supercell, in the DFT code, 3 runs (128 atoms): 167 to 805 s each on 32 vCPUs (AMD EPYC).", "PBEsol relaxations and searches for lower states under strain, in the DFT code, 3 runs (128 atoms): 693 to 1,978 s each on 32 vCPUs (AMD EPYC, Intel Xeon).", "r²SCAN relaxation and search for lower states of the perfect supercell, in the DFT code (128 atoms): 114 s on 32 vCPUs (AMD EPYC).", "r²SCAN relaxation and search for lower states, in the DFT code (128 atoms): 741 s on 32 vCPUs (Intel Xeon).", "RPBE relaxation and search for lower states of the perfect supercell, in the DFT code (128 atoms): 80 s on 32 vCPUs (AMD EPYC).", "RPBE relaxation and search for lower states, in the DFT code (128 atoms): 621 s on 32 vCPUs (Intel Xeon)."]}